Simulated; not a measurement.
{"material": "amorphous Si₇₂Y₂₈ oxynitride with 54% N", "family": "silicate glasses and oxynitrides", "design": {"base": "Si", "second": "Y", "second_percent": 28, "third": null, "third_percent": 0, "fourth": null, "fourth_percent": 0, "nitrogen": 54}, "nominal_atomic_percent": {"N": 32.09, "O": 27.34, "Si": 29.21, "Y": 11.36}, "method": "One cell of this glass, which learned potentials quenched from the melt and DFT then relaxed. One cell's values scatter about the glass's. Springs kept the hot anions from pairing. So fast a quench leaves more disorder than a real glass has, and the composition may really crystallise or unmix. VASP then calculated the cells in r²SCAN+rVV10 at one k-point, without spin. A cell counts as relaxed if no force is over 0.15 eV/Å. A learned potential proposes how the ions follow a strain or a field, and directions in which it slides are pinned. That can leave one cell's modulus a fifth too high. The moduli are Voigt's averages, an upper bound. Neighbours are counted within 1.32 times the cation's usual distance to its three nearest anions, and their means are over the cations. The mean bond length averages each kind of bond's median. The formation energy is from the elements' crystals and molecules, whose runs had their own cutoff and k-meshes, with no correction. The electrons' responses are plain r²SCAN's. The spectrum is of independent electrons on a finer mesh, with the empty bands raised by HSE06's shift. Tauc's line is fitted where α is 30,000 to 200,000 per cm, and no gap is given where it ends well below the cells' lowest transitions. The index is at 633 nm, from ε∞ in a finite field, with that spectrum's dispersion.", "check_against_measurements": {"summary": "Against measurements on dense films and bulk glasses of oxides and oxynitrides, this method's mean error, and its root-mean-square error in a change, were: density 1% low and 5% (45 cases); Young's modulus 18% low and 21% (29 cases); index 1% high and 3% (34 cases); dielectric constant κ 3% low and 37% (76 cases); Tauc gap 13% low and 23% (31 cases, and 1 with no value). Over amorphous materials of all sorts, they were 1% high and 2% for 50 bond lengths, and 1% high and 13% for 53 coordination numbers. No formation energy or thermal conductivity was compared.", "properties": {"density": {"bar": "met", "least_change_taken_as_resolved": "12%"}, "Young's modulus": {"bar": "missed, with an error in a change of 21% (23% among films), against a bar of 11% and 64% for predicting no change", "least_change_taken_as_resolved": "26%"}, "refractive index": {"bar": "missed, with an error in a change of 4.1% among films, against a bar of 3.5% and 19% for predicting no change", "least_change_taken_as_resolved": "7%"}, "dielectric constant κ": {"bar": "missed, with an error in a change of 37% (45% among films), against a bar of 15% and 90% for predicting no change", "least_change_taken_as_resolved": "45%"}, "Tauc gap": {"bar": "missed, with an error in a change of 23%, against a bar of 9% and 39% for predicting no change", "least_change_taken_as_resolved": "26%"}, "mean bond length": {"bar": "missed, with an error in a change of 2.7% among films, against a bar of 2% and 22% for predicting no change", "least_change_taken_as_resolved": "4%"}, "mean coordination number": {"bar": "missed, with an error in a change of 13% (15% among films), against a bar of 10% and 69% for predicting no change", "least_change_taken_as_resolved": "17%"}}}, "atoms_in_the_cell": {"N": 31, "O": 26, "Si": 28, "Y": 11}, "density_g_per_cm3": 3.748, "youngs_modulus_gpa": 161.23, "mean_coordination": 4.821, "mean_bond_length_angstrom": 1.983, "formation_energy_ev_per_atom": -2.168, "static_dielectric_constant": 12.521, "refractive_index": 1.975, "tauc_gap_ev": 4.57, "bulk_modulus_gpa": 117.297, "shear_modulus_gpa": 63.431, "electronic_dielectric_constant": 3.789, "hse06_gap_between_levels_at_gamma_ev": 4.24, "failures": [], "structure_from_the_learned_potential": {"cubic_cell_side_angstrom": 10.532, "positions_angstrom": {"N": [[7.854, 6.872, 4.536], [1.767, 2.498, 3.46], [10.187, 0.083, 8.063], [3.811, 9.351, 6.798], [9.087, 9.224, 1.722], [6.312, 9.375, 3.045], [0.211, 1.091, 5.495], [6.32, 8.86, 6.075], [2.08, 0.804, 7.877], [1.361, 10.117, 1.263], [1.035, 8.958, 6.315], [6.7, 8.358, 0.565], [8.179, 3.3, 1.065], [7.235, 0.307, 7.998], [4.288, 3.479, 3.422], [9.881, 5.183, 2.114], [8.372, 7.012, 7.234], [2.335, 4.596, 1.348], [6.651, 5.685, 9.179], [5.972, 6.504, 2.384], [9.339, 2.926, 3.717], [9.13, 6.897, 0.111], [7.332, 1.502, 5.676], [3.033, 4.666, 6.21], [2.66, 1.983, 0.701], [3.047, 4.727, 9.156], [1.104, 6.372, 4.822], [0.544, 5.536, 7.454], [4.594, 6.549, 7.571], [8.748, 9.445, 5.812], [0.412, 9.137, 3.918]], "O": [[6.339, 2.062, 9.869], [0.55, 3.969, 9.771], [8.539, 0.469, 3.453], [7.106, 4.576, 6.589], [0.74, 7.617, 1.845], [4.928, 3.645, 7.822], [4.016, 1.475, 5.153], [4.075, 8.17, 2.059], [4.356, 6.859, 10.344], [7.219, 0.538, 1.108], [6.627, 2.12, 3.146], [6.828, 4.478, 3.681], [3.6, 0.651, 2.822], [3.886, 10.199, 0.268], [0.074, 2.674, 7.732], [1.102, 6.374, 10.363], [8.859, 1.382, 9.854], [0.242, 2.637, 1.404], [0.503, 3.889, 5.378], [5.111, 6.012, 4.791], [5.646, 3.927, 1.216], [8.685, 9.198, 9.545], [8.787, 4.381, 8.403], [3.01, 8.129, 4.348], [5.698, 8.375, 8.633], [1.913, 8.684, 8.788]], "Si": [[9.515, 3.513, 2.012], [8.723, 0.092, 8.755], [5.747, 8.141, 1.988], [5.828, 3.483, 2.746], [7.712, 10.063, 2.411], [0.371, 2.497, 4.493], [0.232, 9.189, 2.219], [1.447, 5.176, 6.034], [7.943, 1.835, 4.101], [6.494, 6.129, 3.922], [7.367, 10.397, 6.333], [0.596, 1.197, 7.191], [5.366, 6.784, 9.114], [2.298, 9.662, 7.483], [1.857, 4.906, 10.271], [3.416, 2.06, 3.792], [10.363, 9.898, 5.35], [7.679, 5.577, 7.795], [10.418, 6.416, 1.059], [7.645, 1.933, 0.348], [1.827, 3.046, 1.793], [4.986, 8.236, 7.108], [7.84, 7.914, 5.871], [10.436, 4.219, 8.263], [2.878, 0.412, 1.34], [1.473, 8.044, 4.85], [3.786, 4.998, 7.689], [8.382, 8.362, 0.402]], "Y": [[5.879, 10.113, 9.9], [9.56, 5.441, 4.376], [0.759, 1.272, 9.963], [5.085, 3.861, 5.556], [7.324, 5.491, 0.765], [3.56, 6.177, 3.203], [4.349, 3.251, 10.157], [4.514, 9.807, 4.548], [7.132, 2.681, 7.787], [10.383, 7.753, 8.171], [2.683, 8.167, 0.253]]}}, "structure_relaxed_by_dft": {"cubic_cell_side_angstrom": 10.503, "positions_angstrom": {"N": [[7.823, 6.868, 4.506], [1.758, 2.498, 3.458], [10.165, 0.08, 8.032], [3.801, 9.33, 6.775], [9.064, 9.173, 1.727], [6.292, 9.345, 3.041], [0.214, 1.082, 5.478], [6.301, 8.828, 6.057], [2.085, 0.816, 7.861], [1.346, 10.108, 1.258], [1.036, 8.928, 6.3], [6.681, 8.312, 0.566], [8.146, 3.297, 1.064], [7.211, 0.303, 7.965], [4.266, 3.481, 3.394], [9.831, 5.194, 2.132], [8.376, 6.992, 7.197], [2.3, 4.63, 1.371], [6.639, 5.677, 9.145], [5.913, 6.479, 2.381], [9.304, 2.927, 3.713], [9.129, 6.881, 0.072], [7.298, 1.507, 5.653], [3.025, 4.619, 6.187], [2.656, 2.006, 0.712], [3.064, 4.707, 9.138], [1.071, 6.336, 4.81], [0.559, 5.513, 7.444], [4.576, 6.527, 7.548], [8.715, 9.426, 5.781], [0.413, 9.099, 3.907]], "O": [[6.324, 2.039, 9.841], [0.575, 3.933, 9.749], [8.529, 0.478, 3.437], [7.138, 4.556, 6.548], [0.765, 7.598, 1.82], [4.941, 3.622, 7.791], [4.022, 1.482, 5.143], [4.049, 8.181, 2.063], [4.34, 6.846, 10.328], [7.218, 0.519, 1.107], [6.597, 2.11, 3.123], [6.819, 4.471, 3.653], [3.583, 0.651, 2.813], [3.871, 10.188, 0.25], [0.038, 2.66, 7.719], [1.095, 6.361, 10.3], [8.84, 1.38, 9.822], [0.234, 2.65, 1.411], [0.502, 3.862, 5.381], [5.096, 5.983, 4.798], [5.622, 3.92, 1.186], [8.654, 9.181, 9.52], [8.773, 4.388, 8.416], [2.998, 8.078, 4.349], [5.678, 8.355, 8.609], [1.91, 8.674, 8.779]], "Si": [[9.476, 3.524, 2.016], [8.698, 0.088, 8.714], [5.717, 8.12, 1.985], [5.808, 3.479, 2.719], [7.701, 10.017, 2.418], [0.364, 2.483, 4.481], [0.238, 9.163, 2.212], [1.447, 5.15, 6.017], [7.911, 1.834, 4.086], [6.46, 6.12, 3.913], [7.335, 10.37, 6.301], [0.6, 1.201, 7.168], [5.344, 6.765, 9.093], [2.294, 9.639, 7.464], [1.87, 4.901, 10.245], [3.406, 2.061, 3.782], [10.332, 9.863, 5.334], [7.67, 5.57, 7.771], [10.397, 6.397, 1.055], [7.63, 1.919, 0.354], [1.821, 3.067, 1.802], [4.969, 8.206, 7.081], [7.819, 7.901, 5.846], [10.414, 4.205, 8.252], [2.864, 0.425, 1.327], [1.458, 8.002, 4.842], [3.774, 4.978, 7.658], [8.359, 8.331, 0.394]], "Y": [[5.866, 10.091, 9.871], [9.479, 5.389, 4.423], [0.745, 1.321, 9.936], [5.084, 3.808, 5.535], [7.297, 5.492, 0.765], [3.539, 6.139, 3.188], [4.355, 3.2, 10.093], [4.491, 9.767, 4.52], [7.143, 2.677, 7.766], [10.37, 7.703, 8.197], [2.668, 8.147, 0.269]]}}, "run_times": ["melt and quench on the learned potential PET-MAD-S 1.6 (with VASP's single points, to correct its pressure), 6 runs (96 to 99 atoms): 6,123 to 7,367 s each on 4 vCPUs (AMD EPYC).", "r²SCAN+rVV10 relaxation in VASP, 6 runs (96 to 99 atoms): 255 to 548 s each on 16 vCPUs (AMD EPYC).", "r²SCAN response to a field in VASP, 4 runs (96 to 99 atoms): 688 to 2,614 s each on 16 vCPUs (AMD EPYC, Intel Xeon).", "r²SCAN+rVV10 force constants in VASP, 4 runs (96 to 99 atoms): 418 to 736 s each on 16 vCPUs (AMD EPYC).", "r²SCAN+rVV10 elastic constants in VASP, 6 runs (96 to 99 atoms): 535 to 1,932 s each on 16 vCPUs (AMD EPYC, Intel Xeon).", "HSE06 levels in VASP, 4 runs (96 to 99 atoms): 118 to 226 s each on 16 vCPUs (AMD EPYC, Intel Xeon).", "r²SCAN optical spectrum in VASP, 4 runs (96 to 99 atoms): 369 to 1,067 s each on 16 vCPUs (AMD EPYC, Intel Xeon)."]}